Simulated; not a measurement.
{"formula": "CaAcMg2", "space_group": "Fm-3m", "property": "plasma frequency and Fermi velocity", "method": {"name": "r²SCAN", "program": "The DFT code and BoltzTraP2 26.3.1", "known_error": "In our tests on 28 metals, its plasma frequencies missed the measured ones by 13% in the median and were mostly too high, most of all in the magnets Fe and FeSn, at 1.7 and 2.6 times the measured."}, "notes": ["BoltzTraP2 interpolated the bands from 72 irreducible k-points. The sums over the Fermi surface are at 300 K, without spin–orbit coupling. The plasma frequency is Drude's, unscreened. All electrons are taken to have one mean free path λ, which isn't calculated. Correlations that make electrons heavier are left out."], "structure": {"cell": {"a": 8.131}, "sites": [["Ca", "4a", 0, 0, 0], ["Ac", "4b", 0.5, 0.5, 0.5], ["Mg", "8c", 0.25, 0.25, 0.25]], "relaxed_in": "r²SCAN", "starting_structure": "a calculated one from the Materials Project"}, "values": {"plasma_frequency_eV": 3.85, "rms_fermi_velocity_1e5_m_per_s": 4.4, "resistivity_times_mean_free_path_1e-16_ohm_m2": 15.5}, "ground_state": {"method": "r²SCAN", "program": "dft", "energy_above_hull_meV_per_atom": 4, "magnetic_order": "none"}, "notes_on_the_results": {"notes": ["On their own k-mesh, these sums have 0.98 states per eV and atom at the Fermi level."]}, "run_times": {"this_property": ["r²SCAN single point with band energies, 3 runs (4 atoms, 7×7×7 k-mesh): from 5 s (bands at 29 k-points) to 27 s (bands at 320 k-points) on 4 vCPUs (Intel Xeon), summing to 43 s.", "BoltzTraP2, band interpolation and Boltzmann transport, 2 runs (4 atoms, 4 bands): 7 s (29 irreducible k-points) and 7 s (72 irreducible k-points) on 4 vCPUs (AMD EPYC).", "Together these used 3.8 vCPU-minutes."]}}